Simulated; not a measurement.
{"material": "CuPd(110) on Sn-ended CaSnO₃(010) (orthorhombic perovskite structure)", "family": "metal films on oxides and halides", "design": {"metal": "CuPd(110)", "substrate": "CaSnO3(010):Sn"}, "interface": "CuPd(110) on Sn-ended CaSnO₃(010) (orthorhombic perovskite structure)", "metal_structure": "caesium chloride", "model": "A clean film on a clean face, at 0 K. It is strained to a common cell with at least six of its atoms to a layer, and never to a smaller one or a multiple of that, even where the two lattices match, so it usually meets the face at many different sites. The work of adhesion is the work to part them, or twice the metal's surface energy if that is less. The contact angle follows from it by the Young–Dupré equation.", "method": "r²SCAN+rVV10 with PAW at 450 eV, in the DFT code. The learned potential PET-MAD searched for the face's reconstruction and the film's placing, and DFT relaxed the lowest that it found, with the ceramic's lower half held and the film's outer layers rigid. There is no dipole correction. Each material's crystal and surface energy, and an insulator's band edges, were calculated once beforehand, and aren't among this design's timed runs.", "check_against_measurements": {"summary": "The work of adhesion was compared with published wetting, mostly read at second hand (Harding 1970, Ogino 1973, Li 1992, Gladkikh 2015, and others). Nearly all is of liquid drops, whose works were divided by 0.78, the median ratio of the liquids' measured tensions to the calculated surface energies. On 46 pairs, changes were 0.73 J/m² off, against 0.84 for predicting none, but changes of substrate alone were no better than predicting none, and Fe, Co and Ni on silica came out about 1 J/m² too low. So the least change is supported only for a change of metal. A single contact angle, fitted to all pairs, does better, at 0.60. Pairs that reacted in the laboratory were left out, though some are allowed here, such as Ti on MgO. The angle was not scored, and the height and the barrier are unchecked. Three pairs that were found later, on Y₂O₃ and BaTiO₃, were missed by 0.4 to 0.6 J/m², and leave those figures nearly as they are. Only 16 of the listed crystals were compared, so the rest are unchecked, as are films of Sb, Bi and compounds.", "properties": {"work of adhesion": {"bar": "missed, with an error in a change of 0.73 J/m² where at most 0.45 was allowed, and 73% of signs right where 80% were needed", "least_change_taken_as_resolved": "0.8 J/m²"}}, "failed": {"a work of adhesion's change between two substrates": "an error in a change of 0.68 J/m², against a bar of 0.45 and 0.60 for predicting no change"}}, "known_limit": "The work to part is the strained film's, while the metal's surface energy is the unstrained one. The contact angle, the cap on the work of adhesion and any interface energy therefore mix the two, and may be biased where the strain changes the film's area by over 5%, as it does in this cell. The size of that bias wasn't calculated.", "warnings": ["This face's ending names its highest atoms, or an ionic crystal's highest cation, which needn't make up its whole outer plane.", "The film is perfectly ordered, and none of its elements is let gather at a face. Its contact angle is only formal."], "work_of_adhesion_J_per_m2": 1.75, "work_to_part_J_per_m2": 1.75, "work_to_part_before_sides_relax_J_per_m2": 2.11, "work_to_part_by_PET_MAD_J_per_m2": 1.26, "given_back_as_sides_relax_J_per_m2": {"film": 0.05, "ceramic": 0.31}, "contact_angle_degrees": 96, "metal_surface_energy_J_per_m2": 1.95, "ceramic_surface_energy_mean_of_both_faces_J_per_m2": 1.57, "first_layer_above_highest_ceramic_atom_angstrom": 1.86, "first_layer_to_nearest_ceramic_atom": {"Cu–Ca": {"least_angstrom": 4.54, "mean_angstrom": 4.63, "film_atoms": 8, "film_atoms_near_the_least": 8, "near_means_within_angstrom": 0.35}, "Cu–O": {"least_angstrom": 1.97, "mean_angstrom": 2.45, "film_atoms": 8, "film_atoms_near_the_least": 4, "near_means_within_angstrom": 0.35}, "Cu–Sn": {"least_angstrom": 2.78, "mean_angstrom": 2.9, "film_atoms": 8, "film_atoms_near_the_least": 8, "near_means_within_angstrom": 0.35}, "Pd–Ca": {"least_angstrom": 4.46, "mean_angstrom": 4.73, "film_atoms": 8, "film_atoms_near_the_least": 6, "near_means_within_angstrom": 0.35}, "Pd–O": {"least_angstrom": 2.26, "mean_angstrom": 2.76, "film_atoms": 8, "film_atoms_near_the_least": 4, "near_means_within_angstrom": 0.35}, "Pd–Sn": {"least_angstrom": 2.61, "mean_angstrom": 2.95, "film_atoms": 8, "film_atoms_near_the_least": 6, "near_means_within_angstrom": 0.35}}, "in_the_top_angstrom_of_a_cell_of_the_bare_face": "4 O and 2 Sn", "area_angstrom2": 93.5, "film_principal_strains": [-0.017, -0.0441], "angle_as_laid_between_film_shortest_in_plane_bond_and_face_shortest_repeat_degrees": 34.5, "k_mesh": [5, 2, 1], "electron_barrier_with_HSE06_edges_eV": 1.6, "ceramic_HSE06_gap_on_its_mesh_eV": 4.28, "barrier_range_over_the_middle_atoms_eV": 0.1, "barrier_definition": "The bulk's HSE06 conduction edge, lined up on the electrostatic potential at the slab's middle atoms, less the slab's r²SCAN+rVV10 Fermi level. The range is the span of those atoms' line-ups. That span is between single sites of a thin, relaxed slab, and isn't the mean's error. In 173 test designs the innermost atoms alone moved the mean by at most about 0.25 eV.", "bulk_HSE06_and_r2SCAN_edges_seconds_on_16_CPUs": 194, "crystals": ["CaSnO₃ is indexed in Pnma, with a = 5.670 Å, b = 7.870 Å, c = 5.498 Å, as DFT relaxed it. It started from the Crystallography Open Database's entry 9015404, which PET-MAD relaxed first.", "CuPd is indexed in Pm-3m, with a = 2.966 Å, as DFT relaxed it. It started from the Crystallography Open Database's entry 9008813, which PET-MAD relaxed first."], "structure_relaxed_by_PET_MAD": {"cell_angstrom": [[0.0, 5.67, 0.0], [-16.493, 0.0, 0.0], [0.0, 0.0, 33.737]], "elements": ["Ca", "Ca", "Ca", "Ca", "Ca", "Ca", "O", "O", "O", "O", "O", "O", "O", "O", "O", "O", "O", "O", "Sn", "Sn", "Sn", "Sn", "Sn", "Sn", "O", "O", "O", "O", "O", "O", "Ca", "Ca", "Ca", "Ca", "Ca", "Ca", "O", "O", "O", "O", "O", "O", "O", "O", "O", "O", "O", "O", "Sn", "Sn", "Sn", "Sn", "Sn", "Sn", "O", "O", "O", "O", "O", "O", "Ca", "Ca", "Ca", "Ca", "Ca", "Ca", "O", "O", "O", "O", "O", "O", "O", "O", "O", "O", "O", "O", "Sn", "Sn", "Sn", "Sn", "Sn", "Sn", "O", "O", "O", "O", "O", "O", "Ca", "Ca", "Ca", "Ca", "Ca", "Ca", "O", "O", "O", "O", "O", "O", "O", "O", "O", "O", "O", "O", "Sn", "Sn", "Sn", "Sn", "Sn", "Sn", "O", "O", "O", "O", "O", "O", "Pd", "Pd", "Pd", "Pd", "Pd", "Pd", "Pd", "Pd", "Cu", "Cu", "Cu", "Cu", "Cu", "Cu", "Cu", "Cu", "Pd", "Pd", "Pd", "Pd", "Pd", "Pd", "Pd", "Pd", "Cu", "Cu", "Cu", "Cu", "Cu", "Cu", "Cu", "Cu", "Pd", "Pd", "Pd", "Pd", "Pd", "Pd", "Pd", "Pd", "Cu", "Cu", "Cu", "Cu", "Cu", "Cu", "Cu", "Cu", "Pd", "Pd", "Pd", "Pd", "Pd", "Pd", "Pd", "Pd", "Cu", "Cu", "Cu", "Cu", "Cu", "Cu", "Cu", "Cu"], "positions_angstrom": [[-8.124, 0.36, 5.681], [-2.626, 0.36, 5.681], [-13.621, 0.36, 5.681], [-11.123, 3.195, 5.681], [-5.625, 3.195, 5.681], [-0.128, 3.195, 5.681], [-7.772, 2.606, 5.5], [-2.274, 2.606, 5.5], [-13.269, 2.606, 5.5], [-5.977, 5.441, 5.5], [-0.48, 5.441, 5.5], [-11.475, 5.441, 5.5], [-9.282, 4.588, 7.066], [-3.784, 4.588, 7.066], [-14.78, 4.588, 7.066], [-9.965, 1.754, 7.066], [-4.467, 1.754, 7.066], [-15.462, 1.754, 7.066], [-8.265, 2.85, 7.451], [-2.768, 2.85, 7.451], [-13.763, 2.85, 7.451], [-10.981, 0.015, 7.451], [-5.483, 0.015, 7.451], [-16.478, 0.015, 7.451], [-7.2, 1.109, 7.883], [-1.702, 1.109, 7.883], [-12.697, 1.109, 7.883], [-6.549, 3.944, 7.883], [-1.052, 3.944, 7.883], [-12.047, 3.944, 7.883], [-8.173, 5.36, 9.44], [-2.675, 5.36, 9.44], [-13.67, 5.36, 9.44], [-5.574, 2.525, 9.439], [-0.076, 2.525, 9.439], [-11.071, 2.525, 9.439], [-8.814, 3.057, 9.436], [-3.317, 3.057, 9.436], [-14.312, 3.057, 9.436], [-10.43, 0.222, 9.436], [-4.932, 0.222, 9.436], [-15.927, 0.222, 9.436], [-6.579, 3.97, 10.986], [-1.081, 3.97, 10.986], [-12.076, 3.97, 10.986], [-7.166, 1.135, 10.986], [-1.669, 1.135, 10.986], [-12.664, 1.135, 10.986], [-10.994, 5.67, 11.4], [-5.497, 5.67, 11.4], [-16.492, 5.67, 11.4], [-8.248, 2.834, 11.4], [-2.751, 2.834, 11.4], [-13.746, 2.834, 11.4], [-9.912, 1.697, 11.836], [-4.414, 1.697, 11.836], [-15.409, 1.697, 11.836], [-9.33, 4.532, 11.836], [-3.832, 4.532, 11.836], [-14.828, 4.532, 11.836], [-8.319, 0.291, 13.383], [-2.822, 0.302, 13.377], [-13.816, 0.305, 13.374], [-10.923, 3.137, 13.377], [-5.426, 3.126, 13.382], [-16.422, 3.14, 13.373], [-7.692, 2.621, 13.382], [-2.192, 2.627, 13.388], [-13.176, 2.626, 13.383], [-6.052, 5.455, 13.383], [-0.568, 5.46, 13.383], [-11.552, 5.461, 13.388], [-9.319, 4.542, 14.982], [-3.82, 4.532, 14.946], [-14.831, 4.549, 14.932], [-9.924, 1.697, 14.943], [-4.425, 1.707, 14.98], [-15.406, 1.713, 14.93], [-8.252, 2.813, 15.358], [-2.744, 2.839, 15.37], [-13.749, 2.855, 15.354], [-11.001, 0.004, 15.371], [-5.493, -0.022, 15.359], [0.004, 0.019, 15.355], [-7.164, 1.111, 15.759], [-1.666, 1.153, 15.775], [-12.648, 1.163, 15.81], [-6.58, 3.946, 15.76], [-1.096, 3.998, 15.812], [-12.078, 3.988, 15.775], [-8.195, 5.325, 17.271], [-2.636, 5.377, 17.304], [-13.67, 5.423, 17.375], [-5.552, 2.49, 17.272], [-0.076, 2.588, 17.377], [-11.11, 2.541, 17.303], [-8.854, 2.994, 17.349], [-3.322, 3.059, 17.398], [-14.296, 3.069, 17.338], [-10.423, 0.226, 17.397], [-4.892, 0.16, 17.348], [-15.942, 0.234, 17.338], [-6.645, 3.985, 18.704], [-1.202, 4.096, 18.889], [-12.131, 4.054, 18.797], [-7.102, 1.15, 18.705], [-1.613, 1.218, 18.801], [-12.544, 1.261, 18.89], [-10.982, 5.628, 19.35], [-5.565, 5.588, 19.274], [-16.499, 5.704, 19.311], [-8.182, 2.753, 19.274], [-2.764, 2.792, 19.35], [-13.737, 2.871, 19.31], [-9.811, 1.638, 19.938], [-4.498, 1.645, 19.723], [-15.523, 1.893, 19.595], [-9.248, 4.482, 19.725], [-3.935, 4.474, 19.937], [-14.71, 4.729, 19.596], [-19.11, 8.258, 21.959], [-15.211, 8.192, 21.744], [-10.962, 8.272, 21.828], [-23.46, 8.308, 21.774], [-19.276, 5.437, 21.827], [-15.029, 5.357, 21.746], [-11.127, 5.422, 21.96], [-23.268, 5.473, 21.775], [-21.268, 7.035, 21.656], [-17.172, 6.711, 21.827], [-13.07, 6.919, 21.75], [-8.965, 6.753, 21.705], [-21.272, 9.588, 21.706], [-17.169, 9.754, 21.751], [-13.066, 9.547, 21.826], [-8.968, 9.87, 21.656], [-21.295, 8.257, 23.944], [-17.177, 8.246, 23.968], [-13.074, 8.222, 23.993], [-8.912, 8.285, 23.88], [-21.323, 5.45, 23.881], [-17.157, 5.387, 23.993], [-13.057, 5.411, 23.968], [-8.937, 5.422, 23.944], [-19.23, 6.788, 24.018], [-15.124, 6.801, 23.917], [-10.978, 6.876, 24.023], [-23.376, 6.856, 23.952], [-19.255, 9.712, 24.023], [-15.108, 9.634, 23.918], [-11.003, 9.624, 24.018], [-23.351, 9.69, 23.952], [-19.232, 8.248, 26.14], [-15.108, 8.248, 26.14], [-10.985, 8.248, 26.14], [-23.355, 8.248, 26.14], [-19.232, 5.413, 26.14], [-15.108, 5.413, 26.14], [-10.985, 5.413, 26.14], [-23.355, 5.413, 26.14], [-21.293, 6.83, 26.14], [-17.17, 6.83, 26.14], [-13.047, 6.83, 26.14], [-8.924, 6.83, 26.14], [-21.293, 9.666, 26.14], [-17.17, 9.666, 26.14], [-13.047, 9.666, 26.14], [-8.924, 9.666, 26.14], [-21.293, 8.248, 28.237], [-17.17, 8.248, 28.237], [-13.047, 8.248, 28.237], [-8.924, 8.248, 28.237], [-21.293, 5.413, 28.237], [-17.17, 5.413, 28.237], [-13.047, 5.413, 28.237], [-8.924, 5.413, 28.237], [-19.232, 6.83, 28.237], [-15.108, 6.83, 28.237], [-10.985, 6.83, 28.237], [-23.355, 6.83, 28.237], [-19.232, 9.666, 28.237], [-15.108, 9.666, 28.237], [-10.985, 9.666, 28.237], [-23.355, 9.666, 28.237]]}, "structure_relaxed_by_DFT": {"cell_angstrom": [[0.0, 5.67, 0.0], [-16.493, 0.0, 0.0], [0.0, 0.0, 33.737]], "elements": ["Ca", "Ca", "Ca", "Ca", "Ca", "Ca", "O", "O", "O", "O", "O", "O", "O", "O", "O", "O", "O", "O", "Sn", "Sn", "Sn", "Sn", "Sn", "Sn", "O", "O", "O", "O", "O", "O", "Ca", "Ca", "Ca", "Ca", "Ca", "Ca", "O", "O", "O", "O", "O", "O", "O", "O", "O", "O", "O", "O", "Sn", "Sn", "Sn", "Sn", "Sn", "Sn", "O", "O", "O", "O", "O", "O", "Ca", "Ca", "Ca", "Ca", "Ca", "Ca", "O", "O", "O", "O", "O", "O", "O", "O", "O", "O", "O", "O", "Sn", "Sn", "Sn", "Sn", "Sn", "Sn", "O", "O", "O", "O", "O", "O", "Ca", "Ca", "Ca", "Ca", "Ca", "Ca", "O", "O", "O", "O", "O", "O", "O", "O", "O", "O", "O", "O", "Sn", "Sn", "Sn", "Sn", "Sn", "Sn", "O", "O", "O", "O", "O", "O", "Pd", "Pd", "Pd", "Pd", "Pd", "Pd", "Pd", "Pd", "Cu", "Cu", "Cu", "Cu", "Cu", "Cu", "Cu", "Cu", "Pd", "Pd", "Pd", "Pd", "Pd", "Pd", "Pd", "Pd", "Cu", "Cu", "Cu", "Cu", "Cu", "Cu", "Cu", "Cu", "Pd", "Pd", "Pd", "Pd", "Pd", "Pd", "Pd", "Pd", "Cu", "Cu", "Cu", "Cu", "Cu", "Cu", "Cu", "Cu", "Pd", "Pd", "Pd", "Pd", "Pd", "Pd", "Pd", "Pd", "Cu", "Cu", "Cu", "Cu", "Cu", "Cu", "Cu", "Cu"], "positions_angstrom": [[-8.124, 0.36, 5.681], [-2.626, 0.36, 5.681], [-13.621, 0.36, 5.681], [-11.123, 3.195, 5.681], [-5.625, 3.195, 5.681], [-0.128, 3.195, 5.681], [-7.772, 2.606, 5.5], [-2.274, 2.606, 5.5], [-13.269, 2.606, 5.5], [-5.977, 5.441, 5.5], [-0.48, 5.441, 5.5], [-11.475, 5.441, 5.5], [-9.282, 4.588, 7.066], [-3.784, 4.588, 7.066], [-14.78, 4.588, 7.066], [-9.965, 1.754, 7.066], [-4.467, 1.754, 7.066], [-15.462, 1.754, 7.066], [-8.265, 2.85, 7.451], [-2.768, 2.85, 7.451], [-13.763, 2.85, 7.451], [-10.981, 0.015, 7.451], [-5.483, 0.015, 7.451], [-16.478, 0.015, 7.451], [-7.2, 1.109, 7.883], [-1.702, 1.109, 7.883], [-12.697, 1.109, 7.883], [-6.549, 3.944, 7.883], [-1.052, 3.944, 7.883], [-12.047, 3.944, 7.883], [-8.173, 5.36, 9.44], [-2.675, 5.36, 9.44], [-13.67, 5.36, 9.44], [-5.574, 2.525, 9.439], [-0.076, 2.525, 9.439], [-11.071, 2.525, 9.439], [-8.814, 3.057, 9.436], [-3.317, 3.057, 9.436], [-14.312, 3.057, 9.436], [-10.43, 0.222, 9.436], [-4.932, 0.222, 9.436], [-15.927, 0.222, 9.436], [-6.579, 3.97, 10.986], [-1.081, 3.97, 10.986], [-12.076, 3.97, 10.986], [-7.166, 1.135, 10.986], [-1.669, 1.135, 10.986], [-12.664, 1.135, 10.986], [-10.994, 5.67, 11.4], [-5.497, 5.67, 11.4], [-16.492, 5.67, 11.4], [-8.248, 2.834, 11.4], [-2.751, 2.834, 11.4], [-13.746, 2.834, 11.4], [-9.912, 1.697, 11.836], [-4.414, 1.697, 11.836], [-15.409, 1.697, 11.836], [-9.33, 4.532, 11.836], [-3.832, 4.532, 11.836], [-14.828, 4.532, 11.836], [-8.318, 0.297, 13.37], [-2.822, 0.306, 13.365], [-13.817, 0.308, 13.363], [-10.922, 3.141, 13.365], [-5.426, 3.132, 13.37], [-16.42, 3.143, 13.363], [-7.688, 2.613, 13.375], [-2.187, 2.617, 13.378], [-13.173, 2.616, 13.374], [-6.057, 5.449, 13.375], [-0.571, 5.452, 13.374], [-11.558, 5.453, 13.378], [-9.319, 4.539, 14.955], [-3.823, 4.528, 14.924], [-14.829, 4.542, 14.912], [-9.921, 1.694, 14.925], [-4.425, 1.704, 14.955], [-15.408, 1.707, 14.913], [-8.251, 2.814, 15.342], [-2.744, 2.834, 15.35], [-13.747, 2.847, 15.336], [-11.0, -0.001, 15.35], [-5.493, -0.021, 15.342], [0.004, 0.012, 15.336], [-7.163, 1.112, 15.745], [-1.67, 1.141, 15.754], [-12.652, 1.15, 15.783], [-6.581, 3.948, 15.745], [-1.092, 3.985, 15.783], [-12.074, 3.976, 15.754], [-8.191, 5.325, 17.261], [-2.64, 5.361, 17.285], [-13.671, 5.4, 17.345], [-5.552, 2.49, 17.26], [-0.072, 2.565, 17.344], [-11.104, 2.527, 17.285], [-8.854, 3.005, 17.319], [-3.324, 3.057, 17.353], [-14.297, 3.058, 17.308], [-10.419, 0.222, 17.353], [-4.89, 0.17, 17.319], [-15.939, 0.223, 17.308], [-6.637, 3.993, 18.67], [-1.186, 4.074, 18.824], [-12.127, 4.038, 18.755], [-7.105, 1.158, 18.669], [-1.616, 1.203, 18.754], [-12.557, 1.239, 18.824], [-10.988, 5.623, 19.308], [-5.562, 5.604, 19.244], [-16.503, 5.685, 19.276], [-8.181, 2.769, 19.244], [-2.755, 2.788, 19.308], [-13.733, 2.85, 19.276], [-9.844, 1.676, 19.846], [-4.519, 1.695, 19.671], [-15.526, 1.873, 19.549], [-9.223, 4.53, 19.67], [-3.898, 4.511, 19.847], [-14.71, 4.708, 19.549], [-19.116, 8.272, 21.903], [-15.208, 8.216, 21.68], [-10.949, 8.281, 21.747], [-23.462, 8.316, 21.706], [-19.281, 5.446, 21.745], [-15.021, 5.381, 21.68], [-11.114, 5.436, 21.903], [-23.262, 5.48, 21.708], [-21.266, 7.043, 21.596], [-17.176, 6.736, 21.761], [-13.057, 6.932, 21.682], [-8.967, 6.758, 21.602], [-21.264, 9.594, 21.603], [-17.173, 9.768, 21.682], [-13.054, 9.571, 21.761], [-8.965, 9.878, 21.595], [-21.294, 8.28, 23.852], [-17.171, 8.26, 23.873], [-13.073, 8.238, 23.902], [-8.908, 8.295, 23.779], [-21.32, 5.46, 23.78], [-17.153, 5.403, 23.902], [-13.057, 5.425, 23.873], [-8.932, 5.445, 23.852], [-19.227, 6.799, 23.931], [-15.118, 6.819, 23.839], [-10.98, 6.895, 23.937], [-23.367, 6.87, 23.872], [-19.247, 9.731, 23.937], [-15.108, 9.653, 23.839], [-10.999, 9.635, 23.932], [-23.353, 9.704, 23.872], [-19.235, 8.261, 26.039], [-15.112, 8.261, 26.039], [-10.989, 8.261, 26.039], [-23.358, 8.261, 26.039], [-19.235, 5.426, 26.039], [-15.112, 5.426, 26.039], [-10.989, 5.426, 26.039], [-23.358, 5.426, 26.039], [-21.297, 6.843, 26.039], [-17.173, 6.843, 26.039], [-13.05, 6.843, 26.039], [-8.927, 6.843, 26.039], [-21.297, 9.678, 26.039], [-17.173, 9.678, 26.039], [-13.05, 9.678, 26.039], [-8.927, 9.678, 26.039], [-21.297, 8.261, 28.137], [-17.173, 8.261, 28.137], [-13.05, 8.261, 28.137], [-8.927, 8.261, 28.137], [-21.297, 5.426, 28.137], [-17.173, 5.426, 28.137], [-13.05, 5.426, 28.137], [-8.927, 5.426, 28.137], [-19.235, 6.843, 28.137], [-15.112, 6.843, 28.137], [-10.989, 6.843, 28.137], [-23.358, 6.843, 28.137], [-19.235, 9.678, 28.137], [-15.112, 9.678, 28.137], [-10.989, 9.678, 28.137], [-23.358, 9.678, 28.137]]}, "run_times": ["search of a film's placings with PET-MAD (184 atoms): 84 s on 16 vCPUs (Intel Xeon).", "r²SCAN+rVV10 relaxation of a slab, 5 runs (64 to 184 atoms): 46 to 857 s each on 16 vCPUs (AMD EPYC).", "r²SCAN+rVV10 levels of a slab (184 atoms): 310 s on 16 vCPUs (Intel Xeon)."]}